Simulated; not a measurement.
{"material": "amorphous SiO₂/largely crystalline HfO₂ with an oxide layer of 75% Al and 25% Ce", "family": "dipole layers between amorphous silica and largely crystalline hafnia", "design": {"dopant": "Al", "codopant": "Ce", "share": 25}, "added_cations_1e14_per_cm2": {"Al": 5.44, "Ce": 1.81}, "method": "Learned potentials made this structure. NEP89 quenched the two films, and PET-MAD relaxed them, and then, with every mass set to 25 u, melted the middle of the stack at 5000 K, held it at 3200 K for 4.5 ps, cooled it to 1400 K in 9 ps and then to 100 K, and relaxed it. r²SCAN at 500 eV (PAW, Γ point, dipole correction) then relaxed it for up to 12 steps, towards 0.12 eV/Å. Atoms tagged 0 stayed where the potentials put them, and those tagged 2 moved as one body. The undoped stacks' and crystalline oxides' values were calculated beforehand in the DFT code, with the same PAW files. A threshold shift is the vacuum step of a blank, which is the same stack with a layer of HfO₂, less this stack's.", "check_against_measurements": "This method missed its check: for six elements, differences between mean shifts were 0.32 V off, where 0.25 was allowed and predicting no change gives 0.44. That supports a large change's direction, and not its size. The other quantities are unchecked. Measured with Al alone, in other stacks: +40 mV for each 10¹⁴/cm² (Suarez-Segovia et al., IEEE Electron Device Letters), and +0.12 V for 0.56 nm of its oxide (Zheng et al., IEEE Transactions on Electron Devices, 2022). No measured shift was compared for Ce.", "limits": "There is no silicon channel, gate metal or fixed charge, and the layer was put at the interface by hand. The potentials have no explicit long-range electrostatics. PET-MAD's energies favour large dipoles more than r²SCAN's do, so it probably exaggerates differences between layers. The slab's free faces can set its gap. The melt's height is fixed by an assumed volume for each oxide, which the added thickness mostly repeats.", "note": "This is one small glass. Its step scatters from glass to glass by 0.6 to 1.2 V, depending on the layer, so only the mean of many is a prediction. A state's shares are as the DFT code divides it among the atoms, and another division would give other shares.", "zero_of_the_shifts": "The blank only adds HfO₂ to HfO₂, which should shift nothing, yet its vacuum step lies 0.26 ± 0.05 V from that of the stack with no layer, for an unknown cause. So the zero of these shifts is unsure by about that much, and those from the blank were mostly more negative than the measured ones. This layer's mean shift is negative from the blank and positive from the stack with no layer, so the calculation doesn't show which way it moves a threshold.", "threshold_shift_of_all_cells_V": {"mean": -0.021, "standard_error": 0.073, "cells": 122, "mean_from_the_stack_with_no_layer": 0.248}, "r2SCAN": {"vacuum_step_hafnia_less_silica_eV": -1.613, "slab_gap_eV": 0.892, "highest_filled_state_shares": {"Si": 0.01, "O": 0.94, "Hf": 0.0, "Al": 0.04, "Ce": 0.0}, "lowest_empty_state_shares": {"Si": 0.0, "O": 0.04, "Hf": 0.0, "Al": 0.0, "Ce": 0.96}, "threshold_shift_V": 0.372, "largest_force_left_eV_per_angstrom": 0.08, "dopants": {"Al": {"effective_coordination_number": 4.24, "oxygen_bond_angstrom": 1.79, "share_of_its_oxygens_on_Si": 0.36, "share_of_its_oxygens_on_Hf": 0.59}, "Ce": {"effective_coordination_number": 3.68, "oxygen_bond_angstrom": 2.135, "share_of_its_oxygens_on_Si": 0.57, "share_of_its_oxygens_on_Hf": 0.43}}, "Si_O_Si_bridges": 40, "oxygens_on_one_Si": 16, "O_O_bonds": 0}, "structure_from_the_learned_potentials": {"cell_angstrom": [10.5, 10.5, 29.0], "elements": "Si Si O O O O Si Si O Si Si Si O O Si O O O O O Si Si Si O Si Si O O Si Si O Si O O O O O Si Si O O O O O O O O O O O Si O Si O O O Si O O O Si O O O O O O O O Si Si O O O O O Hf Hf Hf O O O Hf O O O O O Hf O Hf O Hf O O O O Hf O O Hf O Hf Hf Hf O O Hf Hf O Hf O O O O O Hf O O O O O Hf Hf Hf O Hf O Hf O O O O O O Hf O O O O O Hf O Hf O O Al Al O O O O O O Al O O Al Al Ce O O Al O Ce", "tags": "111011101000100000101010100111110001000011100110010010100101111001100101112111111212122221212121122212221112112222121112212121122211112222221121111111111111111111111", "positions_angstrom": [[1.851, 0.871, 12.329], [8.06, 1.142, 9.323], [1.914, 5.693, 9.708], [2.651, 1.291, 7.362], [1.808, 10.178, 13.433], [9.134, 7.421, 12.148], [0.698, 4.924, 14.916], [8.625, 1.405, 6.252], [6.54, 8.312, 12.737], [2.862, 2.906, 7.292], [1.826, 6.92, 8.645], [10.411, 3.842, 6.203], [1.999, 4.18, 14.346], [6.499, 3.457, 7.526], [7.624, 4.631, 7.57], [4.256, 3.054, 6.371], [7.015, 5.874, 6.746], [8.949, 10.359, 5.83], [8.317, 9.948, 11.987], [7.37, 8.236, 5.704], [0.984, 9.671, 14.753], [3.783, 0.12, 7.399], [2.349, 4.165, 10.019], [3.461, 9.398, 6.368], [7.904, 8.346, 11.825], [7.291, 8.768, 8.91], [8.755, 1.414, 7.896], [1.704, 7.305, 12.562], [5.912, 2.787, 14.019], [7.566, 3.876, 10.377], [4.786, 2.399, 15.18], [8.446, 3.845, 15.652], [2.096, 7.242, 5.499], [6.136, 8.044, 8.02], [7.091, 1.838, 5.766], [0.994, 3.266, 10.289], [9.135, 4.276, 7.115], [0.604, 6.722, 5.986], [6.324, 7.329, 6.557], [3.176, 3.6, 8.751], [3.012, 1.828, 12.898], [0.365, 1.71, 12.275], [7.155, 2.376, 9.858], [7.843, 4.937, 9.133], [9.776, 2.42, 5.621], [7.443, 8.026, 10.299], [1.784, 8.327, 9.517], [1.421, 3.504, 6.786], [3.222, 7.095, 7.822], [5.466, 1.322, 17.713], [3.409, 7.758, 6.344], [8.639, 8.682, 7.951], [4.797, 4.691, 11.867], [4.869, 7.239, 5.835], [3.794, 8.852, 11.339], [10.0, 7.893, 5.721], [8.78, 8.806, 6.303], [2.089, 0.234, 10.842], [7.026, 10.352, 9.158], [6.291, 4.401, 11.237], [10.214, 2.499, 10.949], [10.052, 3.611, 15.161], [8.991, 3.592, 11.212], [5.224, 0.85, 7.175], [3.758, 9.966, 8.86], [7.355, 3.402, 14.5], [3.482, 4.032, 11.162], [0.204, 5.249, 5.366], [0.657, 6.54, 7.604], [2.86, 9.437, 10.141], [5.748, 2.313, 6.654], [9.444, 1.251, 10.222], [8.222, 7.845, 18.203], [6.173, 9.435, 19.834], [7.906, 2.47, 23.629], [1.008, 2.386, 20.033], [7.189, 6.082, 17.952], [4.725, 4.357, 19.494], [4.724, 7.801, 19.419], [4.56, 10.133, 15.724], [8.894, 2.562, 19.507], [2.656, 5.975, 23.622], [9.913, 7.459, 19.468], [10.348, 2.473, 23.572], [1.982, 9.268, 15.995], [7.908, 5.969, 23.624], [2.649, 9.474, 23.626], [10.302, 7.726, 21.615], [9.052, 7.722, 23.201], [3.208, 8.013, 17.923], [6.466, 9.47, 22.101], [0.736, 3.322, 17.873], [9.053, 0.719, 23.204], [0.754, 7.814, 18.123], [7.579, 4.217, 21.812], [2.984, 1.052, 18.038], [8.075, 0.435, 18.342], [3.8, 0.722, 23.202], [5.052, 0.72, 21.617], [7.581, 0.718, 21.816], [4.631, 0.852, 19.557], [5.052, 7.72, 21.615], [3.8, 7.723, 23.199], [3.802, 4.222, 23.203], [9.869, 0.659, 19.57], [9.026, 9.334, 20.011], [8.058, 5.242, 16.312], [1.216, 5.975, 22.096], [4.06, 8.087, 16.045], [0.858, 5.832, 19.882], [6.466, 5.969, 22.1], [7.58, 7.722, 21.814], [5.052, 4.221, 21.619], [10.303, 0.722, 21.616], [5.65, 7.498, 17.515], [10.349, 5.974, 23.569], [2.275, 6.045, 17.714], [0.024, 0.511, 15.095], [3.676, 2.573, 19.952], [2.33, 7.726, 21.807], [2.331, 0.725, 21.81], [0.38, 0.566, 17.801], [6.465, 2.468, 22.102], [0.504, 2.013, 16.355], [1.213, 9.475, 22.096], [3.625, 9.596, 19.626], [7.213, 2.282, 18.258], [10.344, 9.475, 23.571], [1.217, 2.474, 22.098], [2.655, 2.474, 23.627], [2.422, 1.923, 15.737], [3.655, 6.099, 19.527], [8.902, 5.598, 19.092], [6.206, 2.337, 20.021], [5.091, 9.47, 23.569], [9.053, 4.219, 23.199], [5.097, 2.47, 23.575], [5.098, 5.974, 23.575], [7.901, 9.471, 23.634], [2.331, 4.224, 21.812], [6.195, 6.123, 19.859], [10.221, 4.102, 19.508], [10.303, 4.22, 21.613], [1.928, 9.585, 18.256], [7.332, 10.139, 14.684], [4.877, 3.863, 13.319], [2.306, 2.666, 18.769], [0.077, 7.297, 13.118], [4.491, 6.213, 12.07], [0.977, 9.725, 19.981], [4.112, 8.118, 14.027], [0.881, 5.518, 16.407], [6.224, 4.185, 18.088], [8.514, 2.578, 16.679], [3.136, 2.885, 14.301], [6.303, 1.511, 13.122], [10.344, 5.797, 13.941], [4.097, 1.202, 16.449], [3.383, 7.491, 12.456], [5.395, 9.852, 13.502], [10.363, 8.656, 14.26], [3.138, 4.139, 18.13], [7.658, 9.349, 18.904], [3.436, 6.24, 16.152], [8.645, 0.617, 13.645]]}, "structure_after_r2SCAN": {"cell_angstrom": [10.5, 10.5, 29.0], "elements": "Si Si O O O O Si Si O Si Si Si O O Si O O O O O Si Si Si O Si Si O O Si Si O Si O O O O O Si Si O O O O O O O O O O O Si O Si O O O Si O O O Si O O O O O O O O Si Si O O O O O Hf Hf Hf O O O Hf O O O O O Hf O Hf O Hf O O O O Hf O O Hf O Hf Hf Hf O O Hf Hf O Hf O O O O O Hf O O O O O Hf Hf Hf O Hf O Hf O O O O O O Hf O O O O O Hf O Hf O O Al Al O O O O O O Al O O Al Al Ce O O Al O Ce", "tags": "111011101000100000101010100111110001000011100110010010100101111001100101112111111212122221212121122212221112112222121112212121122211112222221121111111111111111111111", "positions_angstrom": [[1.725, 0.746, 12.258], [8.042, 1.144, 9.305], [1.925, 5.691, 9.702], [2.651, 1.291, 7.362], [1.559, 10.008, 13.29], [9.008, 7.235, 12.152], [0.566, 4.671, 14.794], [8.625, 1.405, 6.252], [6.486, 8.381, 12.674], [2.862, 2.906, 7.292], [1.826, 6.92, 8.645], [10.411, 3.842, 6.203], [1.886, 3.924, 14.283], [6.499, 3.457, 7.526], [7.624, 4.631, 7.57], [4.256, 3.054, 6.371], [7.015, 5.874, 6.746], [8.949, 10.359, 5.83], [8.476, 9.827, 11.993], [7.37, 8.236, 5.704], [0.794, 9.47, 14.642], [3.783, 0.12, 7.399], [2.31, 4.15, 9.999], [3.461, 9.398, 6.368], [7.89, 8.286, 11.824], [7.291, 8.768, 8.91], [8.755, 1.414, 7.896], [1.608, 7.112, 12.423], [5.785, 2.622, 13.853], [7.533, 3.87, 10.359], [4.697, 2.135, 15.009], [8.324, 3.612, 15.523], [2.096, 7.242, 5.499], [6.136, 8.044, 8.02], [7.091, 1.838, 5.766], [0.937, 3.268, 10.237], [9.135, 4.276, 7.115], [0.604, 6.722, 5.986], [6.324, 7.329, 6.557], [3.176, 3.6, 8.751], [2.975, 1.581, 12.839], [0.333, 1.708, 12.244], [7.131, 2.376, 9.824], [7.843, 4.937, 9.133], [9.776, 2.42, 5.621], [7.44, 8.018, 10.29], [1.732, 8.334, 9.469], [1.421, 3.504, 6.786], [3.222, 7.095, 7.822], [5.295, 1.086, 17.569], [3.409, 7.758, 6.344], [8.639, 8.682, 7.951], [4.736, 4.633, 11.825], [4.869, 7.239, 5.835], [3.684, 8.825, 11.316], [10.0, 7.893, 5.721], [8.78, 8.806, 6.303], [1.97, 0.193, 10.749], [7.026, 10.352, 9.158], [6.235, 4.348, 11.209], [10.178, 2.504, 10.93], [9.917, 3.353, 15.027], [8.941, 3.569, 11.22], [5.224, 0.85, 7.175], [3.758, 9.966, 8.86], [7.275, 3.121, 14.341], [3.399, 3.961, 11.177], [0.204, 5.249, 5.366], [0.657, 6.54, 7.604], [2.8, 9.43, 10.086], [5.748, 2.313, 6.654], [9.402, 1.241, 10.236], [8.074, 7.59, 18.047], [6.021, 9.161, 19.667], [7.731, 2.21, 23.462], [0.84, 2.138, 19.868], [7.053, 5.821, 17.8], [4.564, 4.111, 19.328], [4.566, 7.561, 19.263], [4.429, 9.895, 15.613], [8.724, 2.32, 19.355], [2.481, 5.715, 23.456], [9.761, 7.215, 19.299], [10.173, 2.213, 23.405], [1.813, 9.197, 15.896], [7.733, 5.709, 23.457], [2.475, 9.214, 23.459], [10.127, 7.466, 21.448], [8.878, 7.462, 23.034], [3.079, 7.791, 17.734], [6.291, 9.21, 21.934], [0.592, 3.067, 17.706], [8.879, 0.459, 23.037], [0.63, 7.555, 17.974], [7.404, 3.957, 21.645], [2.816, 0.821, 17.903], [7.907, 0.186, 18.198], [3.625, 0.461, 23.035], [4.877, 0.46, 21.45], [7.406, 0.458, 21.649], [4.445, 0.618, 19.412], [4.878, 7.459, 21.448], [3.625, 7.463, 23.032], [3.627, 3.962, 23.036], [9.701, 0.406, 19.41], [8.866, 9.077, 19.848], [7.91, 5.014, 16.137], [1.042, 5.715, 21.929], [4.001, 7.808, 15.915], [0.691, 5.574, 19.716], [6.291, 5.709, 21.934], [7.405, 7.461, 21.647], [4.877, 3.96, 21.452], [10.128, 0.461, 21.449], [5.522, 7.232, 17.339], [10.174, 5.714, 23.402], [2.112, 5.831, 17.565], [-0.214, 0.304, 14.926], [3.497, 2.34, 19.81], [2.155, 7.465, 21.64], [2.156, 0.464, 21.643], [0.209, 0.33, 17.642], [6.29, 2.207, 21.935], [0.404, 1.749, 16.207], [1.039, 9.214, 21.929], [3.463, 9.344, 19.472], [7.052, 2.029, 18.113], [10.169, 9.214, 23.404], [1.042, 2.213, 21.931], [2.48, 2.214, 23.46], [2.331, 1.668, 15.603], [3.492, 5.866, 19.357], [8.742, 5.342, 18.928], [6.027, 2.084, 19.86], [4.916, 9.21, 23.402], [8.878, 3.958, 23.032], [4.922, 2.21, 23.408], [4.924, 5.714, 23.408], [7.726, 9.21, 23.467], [2.156, 3.963, 21.645], [6.026, 5.86, 19.693], [10.057, 3.847, 19.345], [10.128, 3.959, 21.446], [1.772, 9.35, 18.083], [7.139, 10.253, 14.549], [4.797, 3.793, 13.278], [2.144, 2.436, 18.62], [0.001, 7.053, 13.038], [4.45, 6.164, 11.976], [0.808, 9.482, 19.809], [3.997, 7.984, 13.903], [0.694, 5.286, 16.278], [6.068, 3.933, 17.927], [8.359, 2.363, 16.556], [3.041, 2.667, 14.215], [6.13, 1.425, 12.831], [10.26, 5.489, 13.739], [3.952, 0.957, 16.324], [3.272, 7.386, 12.342], [5.175, 9.808, 13.411], [10.335, 8.272, 14.302], [2.978, 3.905, 17.976], [7.505, 9.093, 18.741], [3.263, 6.014, 15.98], [8.451, 0.705, 13.499]]}, "run_times": ["melt and quench of 2 cells with the learned potential PET-MAD, 64 runs (165 atoms): 2,062 to 5,563 s each on 4 vCPUs (AMD EPYC, Intel Xeon).", "r²SCAN relaxation, 128 runs (165 atoms): 349 to 7,947 s each on 16 vCPUs (AMD EPYC, Intel Xeon).", "HSE06 single point, 4 runs (165 atoms): 695 to 924 s each on 16 vCPUs (AMD EPYC)."]}